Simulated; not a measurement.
{"formula": "GdScO3", "space_group": "Pnma", "property": "relaxed structure and ground state", "method": {"name": "r²SCAN", "program": "VASP 6.6.1", "in_general": "The crystal is relaxed with density functional theory in VASP, a plane-wave PAW code, using r²SCAN, a meta-GGA functional, with spin. DFT starts from a learned potential's guess (PET-MAD or PET-OMat) where that lies near the starting structure, and from the starting structure too where the guess goes far. A few collinear magnetic orders are tried wherever a moment survives, and the relaxation keeps the starting symmetry unless such an order lowers it. All this is at 0 K, for perfectly ordered crystals, without zero-point energy, spin–orbit coupling, a Hubbard U or long-range dispersion forces. VASP gives the energies, forces and stresses, and our own optimiser moves the atoms and the cell, with the stress corrected for the finite cutoff."}, "structure": {"cell": {"a": 5.747, "b": 7.942, "c": 5.478}, "sites": [["Gd", "4c", 0.0605, 0.25, 0.482], ["Sc", "4a", 0, 0, 0], ["O", "4c", 0.4497, 0.25, 0.6222], ["O", "8d", 0.1955, 0.5639, 0.6931]], "relaxed_in": "r²SCAN", "starting_structure": "a measured one from the Crystallography Open Database", "before_relaxation": {"space_group": "Pnma", "cell": {"a": 5.742, "b": 7.926, "c": 5.482}, "sites": [["Gd", "4c", 0.0594, 0.25, 0.4839], ["Sc", "4a", 0, 0, 0], ["O", "4c", 0.4494, 0.25, 0.6201], ["O", "8d", 0.1956, 0.5623, 0.6927]]}}, "values": {"volume_Å3_per_atom": 12.5, "density_g_per_cm3": 6.65, "formation_energy_eV_per_atom": -3.812, "cohesive_energy_eV_per_atom": 7.1, "band_gap_eV": 4.51, "least_direct_gap_eV": 4.51, "magnetic_order": "antiferromagnetic", "net_spin_moment_μB_per_formula_unit": 0.0, "largest_atomic_spin_moment_μB": 6.85}, "measured": ["Measured at an unlisted temperature: a = 5.742 Å, b = 7.926 Å and c = 5.482 Å (Zhurnal Neorganicheskoi Khimii 32, 2087, 1987; COD 1539552). The relaxed volume is 0.2% larger. In the measured cell, the relaxed fractional coordinates put every atom within 0.02 Å of its measured place."], "notes_on_the_results": {"notes": ["Relaxed GdScO₃: space group Pnma, 20 atoms in the primitive cell, 12.50 Å³ per atom, 6.65 g/cm³", "Neighbours: Gd has 8 O at 2.26 to 2.86 Å [1 more O at 3.37 Å]. Sc has 6 O (2 at 2.08, 2 at 2.11 and 2 at 2.12 Å) [ScO₆ octahedron]. O1 has 2 Sc at 2.12 Å and 2 Gd at 2.26 and 2.37 Å. O2 has 2 Sc at 2.08 and 2.11 Å and 3 Gd (1 at 2.30, 1 at 2.58 and 1 at 2.86 Å). The shortest Gd–Sc distance is 3.21 Å, Gd–Gd 3.84 Å and Sc–Sc 3.97 Å.", "Formation energy: −3.812 eV per atom, from ferromagnetic hcp Gd (space group P6_3/mmc), hcp Sc (space group P6_3/mmc, ferromagnetic in r²SCAN, unlike the real metal; the moments lower it by about 40 meV per atom) and O₂ molecules.", "Magnetism: antiferromagnetic, with no net moment. Spins are opposed in all of the Gd–Gd pairs at 3.84 Å and in all at 4.04 Å. The spins form alternating (110) layers, 2.3 Å apart. The pairs that O bridges at over 140° are Gd–O–Gd at 5.29 Å (154°), all parallel. The moments within atomic spheres, whose radii are about 0.4 of each atom's shortest bond and so grow with it, are Gd ±6.85 μB.", "This is the lowest state found from 14 collinear starts. On the structure relaxed from parallel spins, rougher runs with fewer k-points give the states these energies in meV per Gd, by the share of Gd–Gd pairs that are opposed: all at 3.84 Å, half at 4.04 Å, all at 4.11 Å and half at 5.29 Å, −1.6; this order (all at 3.84 Å, all at 4.04 Å, all at 4.11 Å and none at 5.29 Å), −1.6; all at 3.84 Å, none at 4.04 Å, all at 4.11 Å and all at 5.29 Å, −1.1; all at 3.84 Å, half at 4.04 Å, none at 4.11 Å and half at 5.29 Å, −1.0; parallel, 0. With the full k-points, and relaxed only where that promised a gain, this state lies 1.6 meV per Gd below parallel spins. This order promised next to none, so its structure is the one to which the parallel start relaxed. The list leaves out further states, from −0.8 up.", "Band gap (r²SCAN): 4.51 eV, direct, at Γ."]}, "run_times": {"this_calculation": ["VASP, r²SCAN single point, 8 runs (20 atoms, spin-polarised, light settings): from 8.0 min to 20 min (both of those: 24 k-points) on 4 vCPUs (AMD EPYC), summing to 93 min.", "VASP, r²SCAN single point, 12 runs (spin-polarised): from 8.6 min (40 atoms, 12 k-points, light settings) to 31 min (40 atoms, 16 k-points, light settings) on 16 vCPUs, summing to 3.1 h.", "The learned potential PET-OMat, finite-difference Hessian to precondition DFT's relaxation (20 atoms): 12 s on 4 vCPUs (AMD EPYC).", "VASP, r²SCAN relaxation (20 atoms, 24 k-points, spin-polarised, 2 steps): 22 min on 16 vCPUs (Intel Xeon).", "VASP, r²SCAN single point with band energies (20 atoms, 90 k-points, bands at 74 k-points, spin-polarised): 29 min on 16 vCPUs (Intel Xeon).", "Together these used 69 vCPU-hours."]}}